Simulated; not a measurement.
{"formula": "Na4Ho3BiO8", "space_group": "R-3m", "property": "electric field gradients and quadrupole couplings", "method": {"name": "r²SCAN", "program": "our DFT code", "known_error": "In our tests on 74 crystals, 83 quadrupole couplings of various elements lay typically 10% from the measured ones, and within 25% four times in five, though small ones can be far off."}, "notes": ["The gradients are for atoms at rest. Vzz is the tensor's principal value of largest size. A coupling is the size of eQVzz/h, for the isotope's tabulated quadrupole moment Q (Stone, IAEA, INDC(NDS)-0833, 2021, and for Bi arXiv:2503.19488). A site's number counts its element's sites in the structure's order. The gradients are calculated with harder PAW data than usual, which can change the gradients at elements other than Bi by about a tenth.", "Spin–orbit coupling is left out, which can move the gradients at and beside Bi. In our tests it moved some heavy elements' by next to nothing, and Bi's in Bi₂Se₃ by over half.", "Any hyperfine field from the 4f moments of Ho is left out.", "The remaining notes are on the crystal's structure and ground state.", "Ho is calculated as trivalent, with its 4f electrons held in the core, so their moment and levels are left out. Its PAW file is pslibrary's, regenerated with an added f projector that was set by agreement with VASP.", "The gap in r²SCAN is usually too narrow, but the 4f levels that are left out, above all Pr's and Tb's, can really lie inside a wide gap, and make the real one narrower still.", "With spin–orbit coupling a gap in r²SCAN is usually too narrow, so it needn't be nearer the real one than the gap without.", "The ground state's values with spin–orbit coupling are our DFT code's without it, plus the changes that VASP finds in r²SCAN, since our DFT code can't add it with our PAW files that hold 4f electrons in the core."], "caution": "The crystal's structure or ground state is in some doubt; see the notes after the results.", "structure": {"cell": {"a": 6.827, "c": 16.546}, "sites": [["Na", "3a", 0, 0, 0], ["Na", "9e", 0.5, 0, 0], ["Ho", "9d", 0.5, 0, 0.5], ["Bi", "3b", 0, 0, 0.5], ["O", "6c", 0, 0, 0.2368], ["O", "18h", 0.1602, 0.8398, 0.094]], "relaxed_in": "r²SCAN", "starting_structure": "a calculated one from the Alexandria database"}, "values": {"sites": {"Na1": {"Vzz_1e21_V_per_m2": -0.35, "asymmetry": 0.0, "isotope": "23Na", "quadrupole_coupling_size_MHz": 0.875, "highest_NQR_line_MHz": 0.437}, "Na2": {"Vzz_1e21_V_per_m2": 0.23, "asymmetry": 0.54, "isotope": "23Na", "quadrupole_coupling_size_MHz": 0.571, "highest_NQR_line_MHz": 0.299}, "Ho": {"Vzz_1e21_V_per_m2": null}, "Bi": {"Vzz_1e21_V_per_m2": 6.32, "asymmetry": 0.0, "Vzz_axis": "along c", "isotope": "209Bi", "quadrupole_coupling_size_MHz": 64.5, "highest_NQR_line_MHz": 10.7}, "O1": {"Vzz_1e21_V_per_m2": -0.102, "asymmetry": 0.0, "isotope": "17O", "quadrupole_coupling_size_MHz": 0.063, "highest_NQR_line_MHz": 0.019}, "O2": {"Vzz_1e21_V_per_m2": 3.07, "asymmetry": 0.07, "isotope": "17O", "quadrupole_coupling_size_MHz": 1.9, "highest_NQR_line_MHz": 0.57}}}, "ground_state": {"method": "r²SCAN", "program": "our DFT code", "energy_above_hull_meV_per_atom": 29, "magnetic_order_without_4f_moments": "none"}, "notes_on_the_results": {"notes": ["In 10²¹ V/m², Vzz comes out as +13.6 (asymmetry 0.42) at Ho. That isn't given as a value, since the 4f electrons are frozen as a round shell, which leaves out their own gradient.", "By Löwdin's projections, Bi's p orbital along the axis of Vzz holds 0.59 electrons, and the two across it 0.56 each on average. These counts move charge from anions to cations, so they compare only between sites with like neighbours, and to about 0.03 electron. In our tests an imbalance of under 0.2 electron followed the gradient poorly.", "The remaining notes are on the crystal's structure and ground state.", "The ground state's band edges weren't searched for again with spin–orbit coupling, so its gap with that may be too wide."]}, "run_times": {"this_property": ["Our DFT code, r²SCAN single point with electric field gradients (16 atoms, 6×6×6 k-mesh, 800 eV cutoff): 17 s on 4 vCPUs (AMD EPYC).", "Our DFT code, r²SCAN single point (16 atoms, 6×6×6 k-mesh): 11 s on 4 vCPUs (AMD EPYC).", "Together these used 1.9 vCPU-minutes."]}}